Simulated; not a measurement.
{"fragment": "C", "formula": "C", "covered_by": "O*, 10 in the cell, or 9.8 a nm²", "face": "Ru(0001)", "about": "Part of a network of reactions for the thermal atomic layer deposition of Ru on itself. The slab was cut from the crystal at rev-vdW-DF2's lattice (a = 2.711, c = 4.276 Å), and is 6.4 Å thick, with its lowest 50% of atoms held. In rev-vdW-DF2's tests of this slab with Cl, CO and an adatom, a finer k-mesh than the energies' moved an energy of adsorption by up to 0.01 eV (0.5%), a wider cell (where the site was the same) by 0.01 eV (0.6%), and more held layers by 0.07 eV (3.3%), where the percentages are of those energies' mean size.", "method": "Plane-wave PAW DFT in our DFT code. rev-vdW-DF2 made the structures and vibrations, from starts that learned potentials proposed, and r²SCAN+rVV10, optB88-vdW and RPBE are single points on those structures. optB88-vdW is close kin to rev-vdW-DF2, so their agreement shows little. RPBE has no dispersion, so it binds large fragments too weakly, to the slab and to each other. A star marks what is adsorbed. Energies are electronic, with no zero-point energy unless they say so. PET-MAD ran with D3 dispersion. The slab is Ru64, with its lowest 32 atoms held, in a cell of 1.02 nm² by 20 Å, with a dipole correction. Its k-mesh is 2×2 shifted for structures and 3×3 shifted for energies, which are extrapolated from a Gaussian smearing of 0.2 eV. Each energy had a search for lower electronic states. rev-vdW-DF2's also tested for a magnet, and the other methods have spin only where it found one. In a bond or a structure the slab's atoms are marked (s) and the layer's (l), and z is from the slab's highest atom under the layer alone. Atoms count as bonded within 1.22 times the sum of their covalent radii plus 0.1 Å, and hollows of different stacking aren't told apart. Wavenumbers are with the slab held still, so by the reduced mass the stretch of a bond to one of its atoms is too low, by up to about half where that atom is much the lighter. The layer is held still too, so the stretch of a heavy atom's bond to one of its light atoms can be several times too low. The layer's copies are spectators, and whatever the equation names is added to them. Every structure has that same count, which stay whole on the slab but are arranged anew, and its energy is taken against the layer alone, as its own search arranged it, which needn't be the lowest way. What is added can squeeze the spectators into the rest of a small cell, which can cost more than on a wide face at this coverage. Only a metal atom that is added, bare or in a complex, may bond to spectators, and not if one of its ligands is their like. Any other bond to one counts as another species, and so as another step. Whether such a layer would form, or last at a process's temperature, isn't tested here.", "the_layer_alone_in_rev-vdW-DF2": {"copies_by_their_bonds": {"O to 3 Ru": 10}}, "known_errors": ["Against 9 binding energies of H, O and small molecules on Ru, Rh and Ir, derived from measurements, the mean absolute error was 0.33 eV (29% of the mean size) in rev-vdW-DF2, 0.49 (43%) in r²SCAN+rVV10, 0.33 (29%) in optB88-vdW and 0.29 (25%) in RPBE. In rev-vdW-DF2, all of them were too strong. RPBE's error is mostly that of NH₃ and two alkanes, which it binds too weakly or not at all. In rev-vdW-DF2, 7 differences between them of over 0.2 eV (0.61 on average) were 25% off, and 100% had the right sign. So rev-vdW-DF2 missed our pass mark (0.2 eV and 25%, with differences under 50% off and 85% right in sign). Trends between faces are barely tested. No measured case had a halogen, a precursor or a large ligand, or was on Mo or a compound.", "That check is of clean faces. Among spectators only two values were checked, water's binding among O on Ru and CO's barrier to burning among O on Rh (with 0.44 of a layer, against the measured 0.5), and the mean absolute error was 0.18 eV (20% of the mean size) in rev-vdW-DF2, 0.33 (37%) in r²SCAN+rVV10, 0.18 (21%) in optB88-vdW and 0.27 (30%) in RPBE. These are too few for a pass.", "A lower arrangement may exist. A fragment that is no step's reactant has seldom had such a start.", "Of 161 random states and tops on covered faces, a search twice as long from another seed found one lower by over 0.1 eV for 29 (18%), by 1.12 eV at most, and only a higher one for 25. It found one for 1 of the 2 that had none.", "In 14 random cases with no spin in the narrower cells, VASP's r²SCAN+rVV10 gave the saddles' heights over their two ends within 0.008 eV of this program's on average (1.0% of their mean size), and 0.04 eV at worst."], "search": "The learned potential PET-MAD relaxed 56 starts, and then 32 changes to the lowest. Another learned potential relaxed the lowest again. DFT relaxed 4 of the proposed structures.", "reaction": "CH4(g) → C* + 2 H2(g)", "its_energy_eV": {"covered": {"rev-vdW-DF2": 2.44, "r²SCAN+rVV10": 2.54, "optB88-vdW": 2.52, "RPBE": 2.82, "range": "0.38 eV, 15% of their mean size (0.10 eV without RPBE)", "signs": "agree"}, "clean": {"rev-vdW-DF2": 1.1, "r²SCAN+rVV10": 1.13, "optB88-vdW": 1.15, "RPBE": 1.46}}, "rise_from_the_clean_face_eV": {"rev-vdW-DF2": 1.33, "r²SCAN+rVV10": 1.41, "optB88-vdW": 1.36, "RPBE": 1.37, "range": "0.08 eV, 6% of their mean size (0.08 eV without RPBE)", "signs": "agree"}, "in_rev-vdW-DF2": {"bonded": "C to 3 Ru", "bonded_on_the_clean_face": "C to 3 Ru", "bonds_to_the_slab_Å": {"C1–Ru(s)": [1.85, 1.93, 2.02]}, "bader_charge_e": -0.48, "work_function_eV": {"the_layer_alone": 6.38, "with_it": 6.48}, "wavenumbers_cm-1": "420 545 671", "to_the_nearest_spectators_Å": ["C1–O(l) 2.85", "C1–O(l) 2.86", "C1–O(l) 3.01"], "structure_Å": "C1 0.00 0.00 1.03; Ru(s) -1.47 -0.62 -0.05; Ru(s) -0.09 1.76 0.04; Ru(s) 1.28 -0.65 -0.13; O(l) 1.36 2.50 1.21; O(l) -2.85 0.17 1.20; O(l) -1.50 2.59 1.23"}, "run_times": ["a search for a fragment's layers with the learned potential PET-MAD (82 atoms): 707 s on 16 vCPUs (AMD EPYC).", "anneals by molecular dynamics, and relaxations with a learned potential, and not DFT (74 atoms): 107 s on one shared H100.", "relaxations with a learned potential, and not DFT, 2 runs (74 to 75 atoms): 1 s each on one shared H100.", "rev-vdW-DF2 relaxation of a slab in our DFT code, 8 runs (74 to 75 atoms): 36 to 153 s each on 16 vCPUs (AMD EPYC, Intel Xeon).", "rev-vdW-DF2 single point on a slab in our DFT code, with a search for lower electronic states, 4 runs (74 to 75 atoms): 21 to 339 s each on 16 vCPUs (AMD EPYC, Intel Xeon).", "a search for a fragment's poses with the learned potential PET-MAD (65 atoms): 33 s on 16 vCPUs (AMD EPYC).", "a search for a fragment's poses among spectators with the learned potential PET-MAD (75 atoms): 75 s on 16 vCPUs (AMD EPYC).", "r²SCAN+rVV10 single point on a slab in our DFT code, with a search for lower electronic states, 2 runs (74 to 75 atoms): 97 to 276 s each on 16 vCPUs (AMD EPYC, Intel Xeon).", "optB88-vdW single point on a slab in our DFT code, with a search for lower electronic states, 2 runs (74 to 75 atoms): 39 to 61 s each on 16 vCPUs (AMD EPYC).", "RPBE single point on a slab in our DFT code, with a search for lower electronic states, 2 runs (74 to 75 atoms): 25 to 112 s each on 16 vCPUs (AMD EPYC, Intel Xeon).", "rev-vdW-DF2 force constants of an adsorbate by finite differences in our DFT code (75 atoms): 185 s on 16 vCPUs (Intel Xeon)."]}